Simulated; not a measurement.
{"formula": "EuAuIn2", "space_group": "Cmcm", "property": "surface energy and work function", "of": {"face": "(0 0 1)", "terminations": ["half a plane of In, with In at 0.78 Å beneath it as cut", "half a plane of In, with EuAu at 1.50 Å beneath it as cut"]}, "method": {"name": "r²SCAN on a slab", "program": "dft", "known_error": "In our r²SCAN tests on four faces of Fe and Ni, work functions were 0.25 to 1.0 eV too low, and Fe's mean surface energy matched measurement; other magnets' are untested."}, "notes": ["The slab was started in the crystal's magnetic order, and no other was tried at the face.", "The surface stress is rough: in our test on one face of a metal, it went from 0.8 to 1.9 N/m with the mesh and the thickness.", "The moments are sizes, for each element's outermost atoms, however deep those lie. Each is within a sphere whose radius is about 0.4 of its atom's shortest bond, so a change in that bond at the face changes the value by that alone.", "The cut leaves half of one plane on each side, and a face that ends in a whole plane can have very different values.", "The slab's two sides differ, so its energy and stress are their means, and any pair of numbers is in the order of the terminations.", "The slab is bare and stoichiometric. A learned potential (PET-OMat) chose its cut and starting positions, from which r²SCAN relaxed it, with its middle held. A reconstruction may have been missed, and no other thickness was tried.", "The values leave out spin–orbit coupling.", "The remaining notes are on the crystal's structure and ground state.", "r²SCAN puts Eu's filled 4f levels too high, which narrows the gap of a compound of divalent Eu or closes it, and its volume can be 5% too small.", "r²SCAN can choose the wrong magnetic order in a metal."], "caution": "The crystal's structure or ground state is in some doubt; see the notes after the results.", "values": {"mean_surface_energy_J_per_m2": 0.91, "work_function_eV": [4.24, 3.71], "mean_tensile_surface_stress_averaged_over_directions_N_per_m": 1.1, "outer_atoms_move_out_from_slab_middle_A": [{"In": -0.02}, {"In": -0.02}], "moment_within_spheres_of_topmost_atoms_μB": [{"Eu": 6.88}, {"Eu": 6.94}], "their_moment_within_spheres_in_the_crystal_μB": [{"Eu": 6.85}, {"Eu": 6.85}]}, "structure": {"cell": {"a": 4.683, "b": 11.093, "c": 7.542}, "sites": [["Eu", "4c", 0, 0.077, 0.25], ["Au", "4c", 0, 0.7903, 0.25], ["In", "8f", 0, 0.3647, 0.0516]], "relaxed_in": "r²SCAN", "starting_structure": "a measured one from the Crystallography Open Database", "slab": {"atoms": 32, "thickness_A": 15.1, "surface_cell": {"a": 6.02, "b": 8.95, "gamma": 74.6}}}, "ground_state": {"method": "r²SCAN", "program": "dft", "energy_above_hull_meV_per_atom": 0, "magnetic_order": "ferromagnetic", "kind_of_order_is_decided_in_this_method": false}, "notes_on_the_results": {"notes": ["The cut breaks 17.3 Eu–In (3.33 to 3.64 Å), 9.6 Au–In (2.85 to 2.90 Å) and 3.8 In–In (2.99 to 3.10 Å) bonds per nm², for the two new faces together.", "Another cut of this face gives 0.92 J/m², as the mean of its two sides.", "Another cut of this face gives 0.93 J/m².", "The remaining notes are on the crystal's structure and ground state.", "The magnetic order is undecided, since the lowest states are too close to rank with confidence.", "Spin–orbit coupling takes the ground state's density of states at the Fermi level from 0.47 to 0.79 per eV per atom. So large a change may come from a sharp peak, and is then unreliable."]}, "run_times": {"this_property": ["The learned potential PET-OMat, first guess at the structure, which DFT may not use (8 atoms): 12 s on 4 vCPUs (AMD EPYC).", "The learned potential PET-OMat, screening and relaxations of candidate slabs, 3 runs (at most 96 atoms): from 33 s (1 face) to 2.3 min (13 faces) on 16 vCPUs (AMD EPYC), summing to 3.5 min.", "r²SCAN relaxation in a fixed cell, 5 runs (spin-polarised, cell with vacuum): from 42 s (16 atoms, 40 k-points, 4 steps) to 4.7 min (32 atoms, 30 k-points, 6 steps) on 16 vCPUs (AMD EPYC), summing to 10 min.", "r²SCAN single point, 7 runs (spin-polarised): from 40 s (8 atoms, 1,296 k-points) to 6.8 min (32 atoms, 63 k-points, cell with vacuum) on 16 vCPUs (AMD EPYC), summing to 15 min.", "r²SCAN single point (8 atoms, 1,152 k-points, spin-polarised): 4 s on one H100 GPU.", "r²SCAN single point (8 atoms, 1,080 k-points, spin-polarised): 5.3 min on 4 vCPUs (Intel Xeon Platinum 8488C).", "Together these used 8.1 vCPU-hours and 4 s of an H100.", "These runs were for 5 cuts of its faces together."]}}